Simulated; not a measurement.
{"formula": "V3SIBr6", "space_group": "Cm", "property": "a calculation that gave no result", "of": {"calculation": "the peeling of one layer"}, "method": {"name": "the peeling of one layer, for the crystal as relaxed in r²SCAN+U+rVV10 (U = 1 eV on V)", "program": "The DFT code for the ground state"}, "notes": ["The remaining notes are on the crystal's structure and ground state.", "In our tests on five chlorides and bromides, the gap in r²SCAN with a U was up to 1.5 eV too narrow.", "r²SCAN+U+rVV10 can choose the wrong magnetic order, or give one to a crystal that really has none.", "With a U, an order of the d orbitals can distort a crystal far more than it really does."], "caution": "Some of these results are doubtful; see the notes after them.", "structure": {"cell": {"a": 13.011, "b": 7.313, "c": 6.175, "beta": 90.67}, "sites": [["V", "2a", 0, 0, 0], ["V", "4b", 0.2417, 0.2313, 0.9934], ["S", "2a", 0.16, 0, 0.7942], ["I", "2a", 0.8279, 0, 0.2737], ["Br", "2a", 0.3247, 0, 0.2477], ["Br", "2a", 0.6649, 0, 0.7781], ["Br", "4b", 0.0813, 0.2417, 0.2377], ["Br", "4b", 0.4109, 0.2528, 0.7781]], "relaxed_in": "r²SCAN+U+rVV10 (U = 1 eV on V)", "starting_structure": "a calculated one, made by putting other elements into a structure from the Materials Project or the Crystallography Open Database and relaxing it with the learned potential PET-OMat"}, "ground_state": {"method": "r²SCAN+U+rVV10", "program": "dft", "energy_above_hull_meV_per_atom": 42, "magnetic_order": "ferromagnetic", "kind_of_order_is_decided_in_this_method": false}, "notes_on_the_results": {"notes": ["Those differ slightly, which adds to the error of any difference between the runs, and can by itself fail a check.", "One of the crystal's layers was to be taken out into vacuum, but its electrons with a U went into other orbitals than they fill in the crystal.", "The remaining notes are on the crystal's structure and ground state.", "The crystal's relaxation began in space group P3m1 with 11 atoms in the primitive cell, and didn't keep that symmetry.", "The magnetic order is undecided, since an order that lay near or below parallel spins in rougher runs has no final run on this structure."]}, "run_times": {"this_calculation": ["r²SCAN+U+rVV10 single point, 2 runs (22 atoms, spin-polarised): 72 s (90 k-points) and 2.3 min (15 k-points, cell with vacuum) on 16 vCPUs (Intel Xeon).", "r²SCAN+U+rVV10 relaxation in a fixed cell, 2 runs (22 atoms, 15 k-points, spin-polarised, cell with vacuum): 69 s (6 steps) and 3.9 min (5 steps) on 16 vCPUs.", "r²SCAN+U+rVV10 relaxation in a fixed cell, 2 runs (22 atoms, 15 k-points, spin-polarised, cell with vacuum, 6 steps): 24 to 26 min each on 32 vCPUs (Intel Xeon).", "Together these used 29 vCPU-hours."]}}